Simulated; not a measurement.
{"formula": "Na2HgS2", "space_group": "Pbca", "property": "electric field gradients and quadrupole couplings", "method": {"name": "r²SCAN", "program": "dft", "known_error": "These runs use's own PAW data, which differ from the ground state's."}, "notes": ["The gradients are for atoms at rest. Vzz is the tensor's principal value of largest size. A coupling is the size of eQVzz/h, for the isotope's tabulated quadrupole moment Q (Stone, IAEA, INDC(NDS)-0833, 2021). A site's number counts its element's sites in the structure's order.", "Spin–orbit coupling is left out, which can move the gradients at and beside Hg. In our tests it moved some heavy elements' by next to nothing, and Bi's in Bi₂Se₃ by over half.", "We haven't compared a gradient at Hg with measurement, so the known error doesn't cover it.", "The remaining notes are on the crystal's structure and ground state.", "The gap in r²SCAN is typically 20 to 30% too narrow, by our tests."], "structure": {"cell": {"a": 7.287, "b": 18.172, "c": 7.476}, "sites": [["Na", "8c", 0.0009, 0.0554, 0.2299], ["Na", "8c", 0.1706, 0.6959, 0.0455], ["Hg", "8c", 0.2283, 0.111, 0.6528], ["S", "8c", 0.2017, 0.1781, 0.3889], ["S", "8c", 0.2439, 0.549, 0.9244]], "relaxed_in": "r²SCAN", "starting_structure": "a calculated one from the Materials Project"}, "values": {"sites": {"Na1": {"Vzz_1e21_V_per_m2": -0.63, "asymmetry": 0.24, "isotope": "23Na", "quadrupole_coupling_size_MHz": 1.59, "highest_NQR_line_MHz": 0.804}, "Na2": {"Vzz_1e21_V_per_m2": -0.93, "asymmetry": 0.62, "isotope": "23Na", "quadrupole_coupling_size_MHz": 2.34, "highest_NQR_line_MHz": 1.24}, "Hg": {"Vzz_1e21_V_per_m2": -74.4, "asymmetry": 0.01, "Vzz_axis": "towards a neighbouring S", "isotope": "201Hg", "quadrupole_coupling_size_MHz": 696, "highest_NQR_line_MHz": 348}, "S1": {"Vzz_1e21_V_per_m2": 15.1, "asymmetry": 0.08, "isotope": "33S", "quadrupole_coupling_size_MHz": 25.4, "highest_NQR_line_MHz": 12.7}, "S2": {"Vzz_1e21_V_per_m2": 15.6, "asymmetry": 0.08, "isotope": "33S", "quadrupole_coupling_size_MHz": 26.3, "highest_NQR_line_MHz": 13.1}}}, "ground_state": {"method": "r²SCAN", "program": "dft", "energy_above_hull_meV_per_atom": 0, "magnetic_order": "none"}, "notes_on_the_results": {"notes": ["Among the atoms of Hg, Vzz lies along 4 different directions."]}, "run_times": {"this_property": ["r²SCAN single point with electric field gradients (40 atoms, 36 k-points): 48 s on 4 vCPUs (Intel Xeon)."]}}